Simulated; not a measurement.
{"step": "SiOCH(CH3)2* → CH3CH(CH3)O* + Si*", "face": "C49-TiSi₂(021)", "about": "Part of a network of reactions for the thermal atomic layer deposition of TiSi2 on itself. The slab was cut from the crystal at rev-vdW-DF2's lattice (a = 3.537, b = 13.585, c = 3.572 Å), and is 8.6 Å thick, with its lowest 56% of atoms held and Si outermost. In rev-vdW-DF2 it had the lowest surface energy, by only 0.1%, of 34 endings of 9 low-index faces that aren't polar, each in its smallest cell, at chemical potentials midway between those of the film's equilibria with its two neighbouring solids. In rev-vdW-DF2's tests of this slab with Cl, CO and an adatom, a finer k-mesh than the energies' moved an energy of adsorption by up to 0.010 eV (0.7%), a wider cell (where the site was the same) by 0.01 eV (0.8%), and more held layers by 0.04 eV (3.3%), where the percentages are of those energies' mean size. By rev-vdW-DF2's static energies this ending would take up more Si even at the film's Si-poor limit, so a lone fragment here binds to a face that would probably be partly covered. The solid TiSi2 of a cycle's reactions is the usual form, against which this one's static energy is -0.015 eV an atom in rev-vdW-DF2. The film is taken to be this form of the crystal, though it may grow in another, or be amorphous.", "method": "Plane-wave PAW DFT in our DFT code. rev-vdW-DF2 made the structures and vibrations, from starts that learned potentials proposed, and r²SCAN+rVV10, optB88-vdW and RPBE are single points on those structures. optB88-vdW is close kin to rev-vdW-DF2, so their agreement shows little, and RPBE has no dispersion, so it binds large fragments too weakly. A star marks what is adsorbed. Each fragment is alone in its cell on a clean face, where a film that grows is crowded and rough. Energies are electronic, with no zero-point energy unless they say so. The slab is Ti30Si60, with its lowest 50 atoms held, in a cell of 1.36 nm² by 27.5 Å, with a dipole correction. Its k-mesh is 2×2 shifted for structures and 3×3 for energies, which are extrapolated from a Gaussian smearing of 0.2 eV. Each energy had a search for lower electronic states. rev-vdW-DF2's also tested for a magnet, and the other methods have spin only where it found one. Wavenumbers are with the slab held still, so by the reduced mass the stretch of a bond to one of its atoms is too low, by up to about half where that atom is much the lighter. Reactants and products are each at their lowest found, and apart, from runs that aren't among those timed here. Atoms count as bonded within 1.22 times the sum of their covalent radii plus 0.1 Å, and hollows of different stacking aren't told apart.", "search": "The learned potential PET-MAD began 18 scans and 40 guesses with the bonds half made, and refined the lowest, which it also tried at 24 other places. Another learned potential climbed from 32 copies of the lowest tops. DFT tried 4 of the lowest paths, and a lower one may exist. Moves between sites and conformers are taken to be faster than the step. One calculator jumped between all these structures, which is the likely cause of any warning on its trajectory's energy.", "known_errors": ["Against 15 barriers of small molecules on Ru, Rh, Ir and NiAl, derived from measurements (three are those of functionals that match molecular beams, one of them RPBE), the mean absolute error was 0.41 eV (46% of the mean size) in rev-vdW-DF2, 0.50 (55%) in r²SCAN+rVV10, 0.35 (39%) in optB88-vdW and 0.16 (18%) in RPBE. On average rev-vdW-DF2 put the 7 from the gas 0.56 eV (77%) too low, the 5 splittings on the surface 0.29 eV (31%) too low and the 3 recombinations 0.28 eV (22%) too high. In rev-vdW-DF2, 29 differences between them of over 0.2 eV (0.87 on average) were 58% off, and 86% had the right sign. So rev-vdW-DF2 missed our pass mark (0.2 eV and 25%, with differences under 50% off and 85% right in sign). RPBE met it. Trends between faces are barely tested. No measured case had a halogen, a precursor or a large ligand, or was on Mo or a silicide.", "A random 162 steps were searched again on PET-MAD alone, about three times as hard and from another seed. In rev-vdW-DF2 its top was over 0.1 eV lower (about 14% of a typical barrier) in 24, and that much higher in 11. Only 10 of the lower ones were converged saddles that lead to the products, and those were at most 0.5 eV lower.", "As a test of the program alone, VASP made r²SCAN+rVV10 single points on the same structures for 1099 steps of smaller fragments without spin. Its barriers differed from our DFT code's by a mean 0.004 eV (0.6% of their mean size), and by at most 0.03."], "outcome": "The top is a saddle that was converged on DFT's forces, with a negative curvature along its mode. DFT relaxations from its two sides gave the structures before and after it. Those could stop at 0.05 eV/Å, so either may be a shelf and no true minimum.", "top_above_the_reactants_eV": {"rev-vdW-DF2": 0.88, "r²SCAN+rVV10": 1.0, "optB88-vdW": 0.91, "RPBE": 1.02, "range": "0.14 eV, 15% of their mean size (0.12 eV without RPBE)"}, "reaction_energy_eV": {"rev-vdW-DF2": -0.25, "r²SCAN+rVV10": -0.29, "optB88-vdW": -0.33, "RPBE": 0.14, "range": "0.47 eV, 186% of their mean size (0.08 eV without RPBE)", "signs": "differ, but only by RPBE's"}, "rates": {"about": "By transition-state theory, at kT/h over the highest in free energy of the top and the two sides, with no tunnelling, diffusion or count of equivalent paths. Where two fragments meet, a constant is per site, and is to be multiplied by both coverages. The adsorbate's atoms vibrate harmonically on a rigid slab, with imaginary modes and those under 50 cm⁻¹ raised to that, which understates the entropy of what is loosely bound.", "°C": [200, 300, 400], "forward": {"rev-vdW-DF2_zero_point_change_to_the_top_eV": -0.03, "rev-vdW-DF2_prefactor_over_the_top_at_300_°C_per_s": "2.0e+12", "log10_rate_constant_per_s": {"rev-vdW-DF2": [3.3, 4.9, 6.0], "r²SCAN+rVV10": [1.9, 3.8, 5.1], "optB88-vdW": [2.9, 4.6, 5.8], "RPBE": [1.8, 3.7, 5.0], "range": [1.5, 1.2, 1.0], "range_without_RPBE": [1.4, 1.1, 0.9]}}, "backward": {"rev-vdW-DF2_zero_point_change_to_the_top_eV": -0.03, "rev-vdW-DF2_prefactor_over_the_top_at_300_°C_per_s": "3.7e+12", "log10_rate_constant_per_s": {"rev-vdW-DF2": [0.8, 2.9, 4.4], "r²SCAN+rVV10": [-1.0, 1.4, 3.1], "optB88-vdW": [-0.4, 1.9, 3.5], "RPBE": [3.4, 5.1, 6.2], "range": [4.4, 3.7, 3.1], "range_without_RPBE": [1.8, 1.5, 1.3]}}}, "in_rev-vdW-DF2": {"apart": {"SiOCH(CH3)2*": "Si to 4 Si and 2 Ti", "CH3CH(CH3)O*": "O to 1 Si and 1 Ti", "Si*": "Si to 2 Si and 2 Ti"}, "along_the_path": {"before": {"eV_against_the_top_on_the_structures_mesh": -0.87, "parting_O11–Si12_Å": 1.65, "bonded": "Si to 4 Si and 2 Ti"}, "top": {"eV_against_the_top_on_the_structures_mesh": 0.0, "parting_O11–Si12_Å": 2.17, "bonded": "O to 1 Si; Si to 4 Si and 2 Ti"}, "after": {"eV_against_the_top_on_the_structures_mesh": -0.37, "parting_O11–Si12_Å": 3.34, "bonded": "O to 1 Si; Si to 4 Si and 2 Ti"}}, "at_the_top": {"bonds_to_the_slab_Å": {"O11–Si(s)": [1.81], "Si12–Si(s)": [2.57, 2.57, 2.58, 2.68], "Si12–Ti(s)": [2.6, 2.63]}, "own_bonds_Å": {"C1–C5": 1.52, "C5–C7": 1.52, "C5–O11": 1.46, "O11–Si12": 2.17}, "bader_charge_e": -0.75, "bader_charges_e": {"C1": 0.03, "C5": 0.43, "C7": 0.02, "O11": -1.31, "Si12": 0.02}, "work_function_eV": {"clean": 4.95, "with_it": 4.27}, "d_band_centre_of_the_bonded_atoms_when_clean_eV": 1.01, "largest_move_of_a_slab_atom_Å": 0.15, "wavenumbers_cm-1": "86i 40 40 92 135 162 203 226 230 238 278 393 444 539 791 887 907 923 1077 1129 1153 1306 1323 1352 1367 1428 1429 1440 1451 2866 2938 2942 3006 3009 3016 3023", "structure_Å": "C1 0.00 0.00 3.85; H2 -0.88 -0.49 3.42; H3 -0.34 0.64 4.68; H4 0.67 -0.77 4.26; C5 0.73 0.83 2.82; H6 0.03 1.57 2.37; C7 1.96 1.54 3.35; H8 2.68 0.81 3.76; H9 2.46 2.12 2.56; H10 1.68 2.24 4.15; O11 1.14 -0.07 1.74; Si12 -0.04 -1.44 0.55; Si(s) 1.64 0.47 0.09; Si(s) -0.64 -2.12 -1.98; Ti(s) 1.90 -1.89 -1.13; Ti(s) -0.78 0.43 -1.14; Si(s) 0.15 -3.84 -0.37; Si(s) -2.44 -1.58 -0.36"}}, "run_times": ["a search for a fragment's poses with the learned potential PET-MAD (102 atoms): 659 s on 16 vCPUs (AMD EPYC).", "a search for a step's saddles with the learned potential PET-MAD (102 atoms): 1,709 s on 16 vCPUs (Intel Xeon).", "rev-vdW-DF2 search for a saddle and its ends in our DFT code, with the learned potential PET-MAD choosing the steps, 2 runs (102 atoms): 769 to 1,326 s each on 16 vCPUs (AMD EPYC).", "rev-vdW-DF2 relaxation of a slab in our DFT code (90 atoms): 52 s on 16 vCPUs (Intel Xeon).", "rev-vdW-DF2 single point on a slab in our DFT code, with a search for lower electronic states, 3 runs (90 to 102 atoms): 22 to 572 s each on 16 vCPUs (AMD EPYC, Intel Xeon).", "r²SCAN+rVV10 single point on a slab in our DFT code, with a search for lower electronic states, 2 runs (90 to 102 atoms): 124 to 217 s each on 16 vCPUs (AMD EPYC).", "optB88-vdW single point on a slab in our DFT code, with a search for lower electronic states, 2 runs (90 to 102 atoms): 68 to 194 s each on 16 vCPUs (Intel Xeon).", "RPBE single point on a slab in our DFT code, with a search for lower electronic states, 2 runs (90 to 102 atoms): 38 to 50 s each on 16 vCPUs (AMD EPYC).", "searches for saddles and their ends with a learned potential, and not DFT (102 atoms): 38 s on one shared H100.", "rev-vdW-DF2 force constants of an adsorbate by finite differences in our DFT code, 2 runs (102 atoms): 539 to 803 s each on 16 vCPUs (AMD EPYC, Intel Xeon)."]}